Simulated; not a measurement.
{"formula": "Pb4ZrTi3O12", "space_group": "I4mm", "property": "barrier to an ion's migration", "of": {"ion": "Pb", "charge": 2, "mechanism": "interstitial", "path": "the easiest"}, "method": {"name": "HSE06 in a supercell, on paths from nudged elastic bands in the learned potential PET-MAD", "program": "The DFT code, with UPET 0.3.1 and ASE 3.30 for the paths", "known_error": "In our tests on 21 barriers of charged defects in insulators, nearly all of them vacancies, HSE06 missed the measured one by 0.16 eV on average and was too low in 17, where r²SCAN missed by 0.13 eV."}, "notes": ["The barrier is the least energy, above the lowest form of one isolated interstitial, at which the hops that were found join into an endless path. The energy to make the interstitial, its binding to other defects, and zero-point motion are left out.", "The potential's own values and the hops' lengths come from structures that the learned potential PET-MAD relaxed and DFT didn't. The potential was trained on r²SCAN, and has no notion of charge.", "HSE06 samples the supercell's whole zone with one special k-point.", "DFT starts each form from the potential's structure, and can relax it into another, so two forms with one energy in DFT may have become the same.", "Within one search, any second potential only recalculates the energies, with no atom moved, and its figures aren't given here.", "Fixed settings of the search for hops, unless a run says otherwise: BFGS relaxes the defect's forms to 0.015 eV/Å or for 150 steps, whichever comes first. A band starts with 5 to 9 images between its ends, and has springs of 1 eV/Å² and the improved tangent. FIRE moves it to 0.3 eV/Å or for 25 steps, and then, with its top image climbing and looser limits for the others, to 0.04 eV/Å or for 80 steps. A band that passes a resting place is split there. A top image that hasn't settled is then moved on its own, by BFGS. A hop is given up if its ends relax to other places, if over 0.12 eV/Å is left on its top image, or if an atom jumps over 2.2 Å between images. In a larger cell BFGS relaxes each form and saddle to 0.01 eV/Å or for 110 steps, with a saddle kept from moving along its band. Any band still running 120 minutes into the search is stopped, and so is any relaxation at 180 minutes.", "Fixed settings of DFT's correction of a hop: it takes up to 10 quasi-Newton steps, which start from the potential's force constants and move no atom over 0.2 Å. They end once the next is predicted to change the energy by under 0.02 eV, or 0.06 after the last that is allowed, and that change is added. A saddle whose first forces reach 0.15 eV/Å (rms) is also tested by a step off it, if any step is left. HSE06 takes its own such steps after the semilocal functional's, from that one's geometry and force constants wherever it has settled the cell.", "The values leave out spin–orbit coupling.", "The remaining notes are on the crystal's structure and ground state.", "The gap in r²SCAN is typically 20 to 30% too narrow, by our tests."], "caution": "Some of these results are doubtful; see the notes after them.", "values": {"barrier_eV": 0.09, "path_crosses_the_crystal": "along a, or along a like direction in a separate row", "hops_calculated_in_DFT": [{"between": "form A and form B", "atoms_move_by_Å": [1.92, 1.15, 1.05], "saddle_above_the_lowest_form_eV": 0.09}], "energy_above_the_lowest_form_eV": {"form A": 0.0, "form B": 0.01}, "neighbours_of_the_ion_that_moves_farthest": {"at_the_limiting_saddle": "4 O at 2.22 to 2.58 Å, 1 more O at 2.71 Å and 3 Ti at 3.02 to 3.20 Å", "nearest_other_atom_there": "Pb at 2.76 Å", "nearest_O_there_had_they_not_moved": "1.93 to 2.66 Å"}, "by_the_learned_potential_alone": {"barrier_without_size_correction_eV": null, "energies_along_the_limiting_hop_without_size_correction_eV": [0.0, 0.08, 0.21, 0.18, 0.14, 0.1, 0.08], "limiting_hop_bows_by_Å": 0.1}}, "structure": {"cell": {"a": 7.869, "c": 8.669}, "sites": [["Pb", "8c", 0.241, 0.241, 0], ["Zr", "2a", 0, 0, 0.2853], ["Ti", "2a", 0, 0, 0.7703], ["Ti", "4b", 0, 0.5, 0.2744], ["O", "2a", 0, 0, 0.0594], ["O", "2a", 0, 0, 0.5675], ["O", "4b", 0, 0.5, 0.0734], ["O", "8d", 0.2482, 0, 0.8185], ["O", "8d", 0.2601, 0, 0.3261]], "relaxed_in": "r²SCAN", "starting_structure": "an ordered model of a disordered alloy, made by putting other elements into a structure from the Materials Project or the Crystallography Open Database and relaxing it with the learned potential PET-OMat"}, "ground_state": {"method": "r²SCAN", "program": "dft", "energy_above_hull_meV_per_atom": 17, "magnetic_order": "none"}, "notes_on_the_results": {"notes": ["The supercell has 80 atoms and repeats every 11.1 Å, with the crystal's lattice held. The interstitial is made by adding Pb²⁺, against a uniform background charge, so no polaron goes with it. The lattice is r²SCAN's, and HSE06's own could give another barrier. The potential has no notion of charge, so its own energies may be those of another charge.", "As the potential relaxes it in this supercell, without DFT, the interstitial can rest in several forms. Form A is spread out, with 3 Pb atoms off their sites in place of 2, whose sites span 3.79 Å. Form B, which is 0.08 eV higher, is at (0.20, 0.50, 0.07), with 4 O at 2.26 to 2.52 Å and 3 Ti at 2.93 to 3.18 Å. Form C, which is 0.61 eV higher, is at (0.73, 0.73, 0.21), with 4 O at 2.24 to 2.42 Å, 1 more O at 2.83 Å and 3 Ti at 2.88 to 3.00 Å. Form D, which is 0.68 eV higher, is a pair of Pb atoms 2.72 Å apart, in place of one on a site of Pb.", "The barrier isn't corrected for the strain between the defect and its periodic copies, which is often worth 0.1 eV. The potential's correction, from a cell of 320 atoms (15.7 Å), wasn't applied, since its energies, on structures that it relaxed and DFT didn't, shift there against each other by up to 0.16 eV, which is more than strain would explain, so the cell's size may matter more than usual.", "For comparison, r²SCAN by the DFT code puts the limiting saddle 0.12 eV above the same form of the interstitial, in the same supercell, where HSE06 has 0.09.", "On the interstitial as r²SCAN had relaxed it, HSE06 found forces of 0.19 eV/Å (rms), and took 1 step, which moved atoms by up to 0.04 Å. On the saddle as r²SCAN had relaxed it, HSE06 found forces of 0.19 eV/Å (rms), and took 1 step, which moved atoms by up to 0.04 Å.", "HSE06's barrier was sought only for the easiest path. In the semilocal functional, the easiest path takes 0.12 eV, and joining hops into one network in all three directions takes 0.75 eV, by a calculation that rests partly on structures which only the potential PET-OMat relaxed.", "The potential's own barrier has no value, since the interstitial's forms shift against each other by 0.16 eV between supercells of 80 and 320 atoms. Taken as they stand, its energies give 0.21 eV in this supercell.", "The search follows a limited number of forms and hops, and can miss a lower path. Of 13 candidate hops, 8 were followed to a saddle."]}, "run_times": {"this_property": ["HSE06 single point, 8 runs: from 23 s (20 atoms, 3×3×3 k-mesh) to 65 s (81 atoms, 1 k-point, charged cell) on 16 vCPUs (AMD EPYC), summing to 7.0 min.", "The learned potential PET-MAD, relaxations and nudged elastic bands for an interstitial's hops (81 atoms, at least 8 paths, minima and saddles relaxed again with 321 atoms): 26 min on 16 vCPUs (AMD EPYC).", "The learned potential PET-MAD, finite-difference Hessian to precondition DFT's steps, 3 runs (81 atoms): 71 to 81 s each on 4 vCPUs (Intel Xeon), summing to 3.8 min.", "r²SCAN single point, 6 runs (81 atoms, 1 k-point, charged cell): 29 to 34 s each on 4 vCPUs (AMD EPYC), summing to 3.1 min.", "Together these used 9.3 vCPU-hours."]}}